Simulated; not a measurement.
{"formula": "ZnMn2Se4", "space_group": "Fd-3m", "property": "magnetic moments under pressure", "method": {"name": "r²SCAN, from cells of slightly less and more volume with the shape and atoms relaxed, at 0 K", "program": "dft", "known_error": "In our tests of r²SCAN on three strongly magnetic metals, the net moment's fall with pressure was within 12% of the measured one in two of them, but three times too small in YFe₂, and in 29 crystals whose d ln m/d ln V was 1 or more, another meta-GGA found no magnetic order in half, and typically differed by a factor of two in the rest."}, "notes": ["The remaining notes are on the crystal's structure and ground state.", "Without a U, r²SCAN can turn an insulating sulfide or selenide with moments into a metal, as r²SCAN did GaV₄S₈ in our tests, though most such metals had no gap in HSE06 either.", "r²SCAN can give a metal moments that are too large, or that the real one lacks, and can choose the wrong order."], "caution": "The crystal's structure or ground state is in some doubt; see the notes after the results.", "values": {"log_moment_slope_with_log_volume": 0.49, "hydrostatic_bulk_modulus_GPa": 68.6}, "structure": {"origin_choice": 2, "cell": {"a": 10.656}, "sites": [["Zn", "8a", 0.125, 0.125, 0.125], ["Mn", "16d", 0.5, 0.5, 0.5], ["Se", "32e", 0.2578, 0.2578, 0.2578]], "relaxed_in": "r²SCAN", "starting_structure": "a calculated one from the Materials Project"}, "ground_state": {"method": "r²SCAN", "program": "dft", "energy_above_hull_meV_per_atom": 33, "magnetic_order": "ferromagnetic"}, "notes_on_the_results": {"notes": ["With 2% less and more volume (steps of 0.02 in ln V), and the shape and atoms relaxed, in the same magnetic order, the pressure changes by +1.43 and −1.31 GPa, which is a bulk modulus of 68.6 GPa.", "The integral of the spin density's size, which is 1.30 μB per atom, changes by −0.98% when squeezed and by +0.99% when stretched, so d ln m/d ln V is 0.49. The net moment doesn't change.", "The remaining notes are on the crystal's structure and ground state.", "The Mn ions lie on a symmetry axis and, by a rough count from the net moment, may have their d level partly filled, and no run started from a Jahn–Teller distortion that alternates from ion to ion. So r²SCAN could have missed a gap that needs such a distortion, or an order of the orbitals or charges."]}, "run_times": {"this_property": ["r²SCAN relaxation in a fixed cell, 3 runs (14 atoms, 7×7×7 k-mesh, spin-polarised, 2 steps): 15 to 17 s each on 16 vCPUs (AMD EPYC), summing to 48 s."]}}